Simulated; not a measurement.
{"formula": "Ag2Zn", "space_group": "I4/mmm", "property": "plasma frequency and Fermi velocity", "method": {"name": "r²SCAN", "program": "The DFT code and BoltzTraP2 26.3.1", "known_error": "In our tests on 28 metals, its plasma frequencies missed the measured ones by 13% in the median and were mostly too high, most of all in the magnets Fe and FeSn, at 1.7 and 2.6 times the measured."}, "notes": ["BoltzTraP2 interpolated the bands from 351 irreducible k-points. The sums over the Fermi surface are at 300 K, without spin–orbit coupling. The plasma frequency is Drude's, unscreened. All electrons are taken to have one mean free path λ, which isn't calculated. Correlations that make electrons heavier are left out."], "values": {"plasma_frequency_eV": 8.92, "rms_fermi_velocity_1e5_m_per_s": 13.2, "resistivity_times_mean_free_path_1e-16_ohm_m2": 8.58, "lowest_plasma_frequency_eV": 8.89, "highest_plasma_frequency_eV": 8.98, "resistivity_times_mean_free_path_along_best_axis_1e-16_ohm_m2": 8.27, "resistivity_times_mean_free_path_along_worst_axis_1e-16_ohm_m2": 9.26}, "structure": {"cell": {"a": 2.921, "c": 11.345}, "sites": [["Ag", "4e", 0, 0, 0.3412], ["Zn", "2a", 0, 0, 0]], "relaxed_in": "r²SCAN", "starting_structure": "a calculated one, made by putting other elements into a structure from the Materials Project or the Crystallography Open Database and relaxing it with the learned potential PET-OMat"}, "ground_state": {"method": "r²SCAN", "program": "dft", "energy_above_hull_meV_per_atom": 13, "magnetic_order": "none"}, "notes_on_the_results": {"notes": ["The plasma frequency is 8.89 eV in the ab plane and 8.98 along c, with a root mean square of 8.92. On their own k-mesh, these sums have 0.28 states per eV and atom at the Fermi level.", "The resistivity times λ is 8.27 × 10⁻¹⁶ Ω m² in the ab plane and 9.26 along c, with a harmonic mean of 8.58.", "The remaining notes are on the crystal's structure and ground state.", "The crystal lies 13 meV per atom above another structure of this formula, one from Alexandria in space group P-62m."]}, "run_times": {"this_property": ["r²SCAN single point with band energies, 3 runs (3 atoms, 1,125 k-points): from 11 s (bands at 157 k-points) to 15 s (bands at 351 k-points) on 4 vCPUs (AMD EPYC), summing to 40 s.", "BoltzTraP2, band interpolation and Boltzmann transport, 2 runs (3 atoms, 3 bands): 8 s (157 irreducible k-points) and 10 s (351 irreducible k-points) on 4 vCPUs (Intel Xeon).", "Together these used 3.9 vCPU-minutes."]}}